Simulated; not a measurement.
{"material": "amorphous Si₀.₅Zn₀.₅O₀.₉₁N₀.₃₉ on Si", "family": "amorphous insulators on silicon, germanium and other cubic channels", "design": {"channel": "Si", "host": "Zn", "guest": "Si", "share": 0.5, "nitrogen": 0.3}, "what": "one periodic stack of amorphous Si₀.₅Zn₀.₅O₀.₉₁N₀.₃₉ and Si(001), with two interfaces", "formula": "Zn33N30O70Si121", "method": "A stack is periodic, with two abrupt interfaces on Si(001), and has no native oxide, interlayer, hydrogen or fixed charge. The insulator has just enough extra anions to take the electrons of the faces' cut bonds. The insulator was melted and quenched between the faces by the learned potential PET-MAD, with every mass set to 25 u, under restraints that keep the channel whole, its back bonds free of anions, the anions apart and the film unpolarised. Then r²SCAN relaxed it for up to about eight steps at one k-point, with the channel's inner planes held, and lined up the two sides by the potentials at their atoms. The insulator's edges are medians over 6 cells of the glass alone, which PET-MAD quenched and r²SCAN relaxed. They are from PBE0 with 1/ε∞ of exact exchange, in one snapshot of PET-MAD's zero-point and 300 K vibrations. The channel's edges are HSE06's at r²SCAN's lattice, with the valence edge raised as spin–orbit coupling raises r²SCAN's. The code is our DFT code, but for the channel's lattice and spin–orbit shift and the glass's ε∞, which are VASP's.", "check_against_measurements": {"summary": "This method failed its check, against internal photoemission from one group on 12 channels and photoemission from seven groups on silicon. Between channels, a change in the insulator's conduction edge over the channel's valence edge was 0.68 eV off (root mean square), where 0.5 was allowed and predicting no change gives 0.70. A change of insulator was 0.69 eV off for electrons, against 0.64, and 0.87 for holes, against 0.92. Without silica, both were about twice as far off as predicting no change. Against internal photoemission, the conduction edges of insulators other than silica lay 0.5 eV too low on silicon, on average, and 0.5 eV too high on germanium. Barriers for holes were 0.7 eV too high on average, and Al₂O₃'s and HfO₂'s on silicon 0.9 to 2.3 eV too high. Nine of the alloy channels weren't compared, SiGe among them. The channel's gap, which the barrier for electrons subtracts, is unchecked, as are the density, the permittivity and the bonds.", "properties": {}}, "caveats": ["The potential feels no long-range field, and it sets where the ions near the interface end up, and so the interface's dipole. Melting eight pairs again in r²SCAN moved their mean barriers by up to 0.7 eV, and the standard errors leave that out.", "A stack has a gap if r²SCAN gives it over 0.3 eV at its one k-point. The others are averaged in, and the mean is unsound if they are the majority.", "By our own rule, a cell is partly crystallised if its cations' strongest Bragg peak is over half a perfect crystal's. Glassy ones have 0.15 to 0.4 of it, and some lie between.", "The hybrid's gaps of these glasses can miss those of real films by about 2 eV either way. Silica's is 9.9 eV against a measured 8.9 (Afanas'ev and Stesmans, 2000)."], "against_photoemission": "This very pair wasn't compared. In the check's Si₀.₅₇Hf₀.₄₃O₁.₂₆N₀.₄₉ on Si, the insulator's conduction edge over the channel's valence edge is 0.38 eV above one group's measured value, and the barrier for holes is 0.60 eV above one group's measured value. Nitrogen moves the valence edge, and this design may miss by another amount.", "this_stack": {"electron_barrier_ev": null, "hole_barrier_ev": null, "r2scan_gap_at_one_k_point_ev": 0.299}, "mean_of_all_stacks": {"electron_barrier_ev": null, "hole_barrier_ev": null, "percent_with_a_gap": 40.0}, "partly_crystallised": false, "strongest_bragg_peak_of_the_cations": 0.177, "mean_atom_of_the_channel_faces": {"bonds_to_insulator_anions": 2.062, "bonds_to_insulator_cations": 0.125, "bonds_along_the_face": 0.0, "share_with_under_four_bonds": 0.0}, "largest_force_left_ev_angstrom": 0.302, "quench_ps": 14.1, "structure_from_learned_potential": {"lattice_angstrom": [[10.88, 0.0, 0.0], [0.0, 10.88, 0.0], [0.0, 0.0, 34.965]], "sites_fractional": [["Si", 0.0178, 0.0354, 0.3905], ["Si", 0.2182, 0.2437, 0.3928], ["Si", 0.9764, 0.4792, 0.3924], ["Si", 0.2721, 0.7804, 0.3935], ["Si", 0.4837, 0.9791, 0.3884], ["Si", 0.7731, 0.273, 0.3867], ["Si", 0.524, 0.538, 0.3901], ["Si", 0.7371, 0.732, 0.386], ["Si", 0.1195, 0.3785, 0.3508], ["Si", 0.3695, 0.1313, 0.3544], ["Si", 0.1279, 0.8845, 0.353], ["Si", 0.3729, 0.6346, 0.3521], ["Si", 0.6234, 0.3832, 0.352], ["Si", 0.8767, 0.1299, 0.3488], ["Si", 0.6262, 0.8758, 0.3492], ["Si", 0.8778, 0.6203, 0.3498], ["Si", 0.0024, 0.2526, 0.3103], ["Si", 0.2523, 0.0038, 0.3123], ["Si", 0.0035, 0.7538, 0.3132], ["Si", 0.2512, 0.5023, 0.3131], ["Si", 0.4985, 0.2519, 0.3138], ["Si", 0.7516, 0.0015, 0.3113], ["Si", 0.4992, 0.7508, 0.3109], ["Si", 0.7501, 0.4998, 0.3108], ["Si", 0.125, 0.125, 0.2723], ["Si", 0.375, 0.375, 0.2723], ["Si", 0.125, 0.625, 0.2723], ["Si", 0.375, 0.875, 0.2723], ["Si", 0.625, 0.125, 0.2723], ["Si", 0.875, 0.375, 0.2723], ["Si", 0.625, 0.625, 0.2723], ["Si", 0.875, 0.875, 0.2723], ["Si", 0.0, 0.0, 0.2334], ["Si", 0.25, 0.25, 0.2334], ["Si", 0.0, 0.5, 0.2334], ["Si", 0.25, 0.75, 0.2334], ["Si", 0.5, 0.0, 0.2334], ["Si", 0.75, 0.25, 0.2334], ["Si", 0.5, 0.5, 0.2334], ["Si", 0.75, 0.75, 0.2334], ["Si", 0.125, 0.375, 0.1945], ["Si", 0.375, 0.125, 0.1945], ["Si", 0.125, 0.875, 0.1945], ["Si", 0.375, 0.625, 0.1945], ["Si", 0.625, 0.375, 0.1945], ["Si", 0.875, 0.125, 0.1945], ["Si", 0.625, 0.875, 0.1945], ["Si", 0.875, 0.625, 0.1945], ["Si", 0.0, 0.25, 0.1556], ["Si", 0.25, 0.0, 0.1556], ["Si", 0.0, 0.75, 0.1556], ["Si", 0.25, 0.5, 0.1556], ["Si", 0.5, 0.25, 0.1556], ["Si", 0.75, 0.0, 0.1556], ["Si", 0.5, 0.75, 0.1556], ["Si", 0.75, 0.5, 0.1556], ["Si", 0.125, 0.125, 0.1167], ["Si", 0.375, 0.375, 0.1167], ["Si", 0.125, 0.625, 0.1167], ["Si", 0.375, 0.875, 0.1167], ["Si", 0.625, 0.125, 0.1167], ["Si", 0.875, 0.375, 0.1167], ["Si", 0.625, 0.625, 0.1167], ["Si", 0.875, 0.875, 0.1167], ["Si", 0.0091, 0.9966, 0.0781], ["Si", 0.2516, 0.2474, 0.0768], ["Si", 0.0005, 0.5068, 0.0737], ["Si", 0.2471, 0.7488, 0.0755], ["Si", 0.4986, 0.9989, 0.0789], ["Si", 0.7514, 0.2489, 0.0793], ["Si", 0.4996, 0.5005, 0.0774], ["Si", 0.7503, 0.7457, 0.0783], ["Si", 0.1374, 0.3751, 0.0363], ["Si", 0.3727, 0.1167, 0.0383], ["Si", 0.1163, 0.8722, 0.0338], ["Si", 0.3921, 0.6384, 0.0376], ["Si", 0.6204, 0.3657, 0.0406], ["Si", 0.8888, 0.1303, 0.0428], ["Si", 0.6226, 0.8695, 0.0425], ["Si", 0.8627, 0.635, 0.0326], ["Si", 0.9751, 0.2814, 0.0013], ["Si", 0.2708, 0.9776, 0.9972], ["Si", 0.9412, 0.7999, 0.9904], ["Si", 0.2675, 0.5115, 0.0004], ["Si", 0.534, 0.2022, 0.0027], ["Si", 0.7584, 0.9994, 0.0106], ["Si", 0.4988, 0.7874, 0.989], ["Si", 0.749, 0.4764, 0.9995], ["Si", 0.5319, 0.5333, 0.5842], ["O", 0.5612, 0.2643, 0.6326], ["Zn", 0.7148, 0.4216, 0.9052], ["Zn", 0.3897, 0.7508, 0.6133], ["O", 0.7806, 0.5388, 0.785], ["N", 0.4171, 0.6124, 0.8803], ["Zn", 0.5578, 0.9589, 0.5922], ["O", 0.002, 0.2412, 0.9563], ["Si", 0.0978, 0.0707, 0.4573], ["Zn", 0.7762, 0.3785, 0.5331], ["Zn", 0.2377, 0.3793, 0.9243], ["Si", 0.1103, 0.6352, 0.945], ["Zn", 0.1721, 0.7835, 0.648], ["Zn", 0.1053, 0.9085, 0.9355], ["Si", 0.3367, 0.1016, 0.7276], ["N", 0.1105, 0.1481, 0.413], ["N", 0.6649, 0.5918, 0.8721], ["Si", 0.6393, 0.7458, 0.7156], ["Si", 0.6125, 0.2045, 0.7334], ["Zn", 0.1233, 0.1613, 0.8767], ["N", 0.801, 0.6196, 0.6322], ["N", 0.9785, 0.9835, 0.4358], ["Zn", 0.2074, 0.2588, 0.6649], ["N", 0.6573, 0.1029, 0.9917], ["O", 0.2246, 0.7395, 0.4344], ["O", 0.967, 0.7899, 0.4797], ["O", 0.6952, 0.8354, 0.6015], ["O", 0.0832, 0.882, 0.8811], ["Si", 0.642, 0.1434, 0.9445], ["Zn", 0.6268, 0.4849, 0.7651], ["N", 0.5117, 0.2276, 0.9539], ["O", 0.6405, 0.7477, 0.5247], ["Si", 0.6998, 0.2408, 0.6494], ["Si", 0.6224, 0.1399, 0.5348], ["O", 0.2542, 0.5125, 0.8229], ["Zn", 0.6597, 0.6482, 0.9307], ["O", 0.2311, 0.0179, 0.466], ["O", 0.9627, 0.1362, 0.8911], ["Zn", 0.0252, 0.5191, 0.5252], ["N", 0.3291, 0.1779, 0.6333], ["N", 0.7505, 0.2181, 0.5472], ["Si", 0.2585, 0.6503, 0.8024], ["O", 0.8167, 0.7963, 0.4201], ["Zn", 0.7689, 0.6302, 0.5378], ["O", 0.3339, 0.8564, 0.8705], ["Si", 0.2039, 0.372, 0.8354], ["Zn", 0.5136, 0.4037, 0.9461], ["Zn", 0.2671, 0.9037, 0.5042], ["Zn", 0.4955, 0.5482, 0.6708], ["Si", 0.7013, 0.7377, 0.8605], ["O", 0.1708, 0.7594, 0.8238], ["O", 0.1162, 0.6705, 0.5181], ["O", 0.7601, 0.7475, 0.7429], ["Si", 0.7843, 0.4773, 0.6124], ["Zn", 0.5789, 0.1268, 0.8075], ["Zn", 0.4253, 0.3506, 0.7914], ["O", 0.4349, 0.8255, 0.4977], ["O", 0.7232, 0.1975, 0.4244], ["Zn", 0.9456, 0.6438, 0.6561], ["O", 0.2042, 0.027, 0.8367], ["Zn", 0.2713, 0.5165, 0.5762], ["Zn", 0.079, 0.6693, 0.7331], ["Zn", 0.9631, 0.5184, 0.8082], ["O", 0.6274, 0.8082, 0.9603], ["O", 0.5473, 0.8581, 0.7285], ["O", 0.564, 0.8168, 0.8581], ["N", 0.2748, 0.2666, 0.8055], ["O", 0.4958, 0.1733, 0.5558], ["O", 0.1406, 0.5897, 0.9876], ["O", 0.7533, 0.3822, 0.6478], ["Si", 0.9955, 0.4732, 0.8802], ["Si", 0.3094, 0.1142, 0.8131], ["Zn", 0.5995, 0.0091, 0.6863], ["N", 0.0494, 0.3993, 0.8403], ["Zn", 0.0898, 0.6658, 0.4563], ["N", 0.645, 0.0152, 0.917], ["Si", 0.0255, 0.7907, 0.5249], ["O", 0.2703, 0.9099, 0.6284], ["Zn", 0.4533, 0.8044, 0.7677], ["Si", 0.5949, 0.159, 0.4435], ["Si", 0.3639, 0.6164, 0.9269], ["N", 0.6812, 0.4942, 0.5747], ["O", 0.5524, 0.0204, 0.4297], ["Zn", 0.9455, 0.7609, 0.8914], ["O", 0.314, 0.0448, 0.7708], ["O", 0.8704, 0.3857, 0.9947], ["O", 0.203, 0.0239, 0.9583], ["O", 0.0395, 0.128, 0.4981], ["O", 0.9414, 0.6012, 0.8649], ["O", 0.4611, 0.4898, 0.4297], ["N", 0.0091, 0.1987, 0.5745], ["O", 0.304, 0.0078, 0.6931], ["Si", 0.9079, 0.2358, 0.9197], ["O", 0.872, 0.3739, 0.4021], ["Si", 0.0445, 0.3444, 0.5913], ["O", 0.6311, 0.638, 0.4032], ["O", 0.9115, 0.4207, 0.5933], ["O", 0.9056, 0.7549, 0.5507], ["O", 0.6855, 0.1492, 0.7704], ["O", 0.4449, 0.8376, 0.5699], ["N", 0.5415, 0.3814, 0.8878], ["N", 0.5403, 0.3411, 0.7464], ["Si", 0.5345, 0.5104, 0.8611], ["O", 0.603, 0.1494, 0.4888], ["O", 0.4869, 0.1134, 0.7266], ["O", 0.2725, 0.331, 0.4269], ["O", 0.7689, 0.7599, 0.8189], ["O", 0.268, 0.2308, 0.7187], ["Si", 0.8763, 0.8804, 0.4537], ["N", 0.4006, 0.717, 0.8083], ["O", 0.247, 0.6441, 0.6139], ["N", 0.8363, 0.9173, 0.9729], ["O", 0.4597, 0.6104, 0.5487], ["N", 0.3669, 0.4192, 0.6639], ["O", 0.4918, 0.9854, 0.643], ["O", 0.8948, 0.378, 0.9001], ["O", 0.1063, 0.3638, 0.6341], ["Zn", 0.4046, 0.3568, 0.7127], ["O", 0.4602, 0.6879, 0.9532], ["Zn", 0.4252, 0.3194, 0.5395], ["O", 0.9658, 0.6717, 0.7765], ["Si", 0.0315, 0.0635, 0.5406], ["O", 0.0817, 0.5098, 0.9183], ["O", 0.5205, 0.4789, 0.8154], ["N", 0.4481, 0.1039, 0.8399], ["Zn", 0.7765, 0.8806, 0.5506], ["Si", 0.4201, 0.3091, 0.6277], ["Zn", 0.5311, 0.9958, 0.877], ["O", 0.7686, 0.9302, 0.4807], ["N", 0.6889, 0.1712, 0.6925], ["O", 0.8616, 0.5064, 0.5115], ["O", 0.7633, 0.2255, 0.9306], ["O", 0.6362, 0.9932, 0.5437], ["N", 0.0088, 0.7521, 0.9471], ["Zn", 0.4269, 0.2558, 0.8762], ["Si", 0.7261, 0.8932, 0.9351], ["N", 0.6747, 0.4965, 0.9573], ["N", 0.2431, 0.2937, 0.8789], ["O", 0.3885, 0.8891, 0.985], ["N", 0.1056, 0.922, 0.5362], ["O", 0.0264, 0.5304, 0.4318], ["Si", 0.3458, 0.027, 0.6469], ["O", 0.2282, 0.6395, 0.7582], ["O", 0.3873, 0.3768, 0.4923], ["Si", 0.4279, 0.7474, 0.8547], ["O", 0.8931, 0.0213, 0.5591], ["Si", 0.8162, 0.6835, 0.7809], ["O", 0.2336, 0.692, 0.9252], ["Si", 0.1958, 0.877, 0.8516], ["Si", 0.8524, 0.1577, 0.5782], ["Zn", 0.5972, 0.9047, 0.4839], ["O", 0.6757, 0.7906, 0.6729], ["Si", 0.4943, 0.7531, 0.5347], ["O", 0.5749, 0.6107, 0.7179], ["Si", 0.6815, 0.7218, 0.6303], ["N", 0.541, 0.6381, 0.6241], ["N", 0.3381, 0.4816, 0.9543], ["Zn", 0.2076, 0.5236, 0.6559], ["N", 0.4214, 0.4141, 0.5884], ["O", 0.3879, 0.8739, 0.4017], ["Si", 0.4017, 0.3647, 0.4476], ["N", 0.0953, 0.6598, 0.6789], ["N", 0.775, 0.8001, 0.899], ["O", 0.1266, 0.4252, 0.5605], ["O", 0.789, 0.1563, 0.621], ["O", 0.4923, 0.256, 0.4316]]}, "structure_after_r2scan": {"lattice_angstrom": [[10.88, 0.0, 0.0], [0.0, 10.88, 0.0], [0.0, 0.0, 34.965]], "sites_fractional": [["Si", 0.0139, 0.0324, 0.3911], ["Si", 0.215, 0.2381, 0.3925], ["Si", 0.9772, 0.4761, 0.3909], ["Si", 0.2725, 0.7794, 0.3926], ["Si", 0.4827, 0.978, 0.3858], ["Si", 0.7695, 0.2756, 0.3867], ["Si", 0.5233, 0.5335, 0.3896], ["Si", 0.7346, 0.7292, 0.3859], ["Si", 0.1176, 0.3731, 0.3503], ["Si", 0.368, 0.131, 0.3541], ["Si", 0.1242, 0.8836, 0.3539], ["Si", 0.3707, 0.63, 0.3526], ["Si", 0.6222, 0.3826, 0.3511], ["Si", 0.8721, 0.1276, 0.3502], ["Si", 0.6258, 0.8729, 0.3485], ["Si", 0.8772, 0.6202, 0.3502], ["Si", 0.9986, 0.2488, 0.3103], ["Si", 0.2508, 0.0017, 0.3123], ["Si", 0.0025, 0.7526, 0.313], ["Si", 0.2488, 0.4994, 0.3128], ["Si", 0.4976, 0.2508, 0.3131], ["Si", 0.7505, 0.0004, 0.311], ["Si", 0.4969, 0.7482, 0.3109], ["Si", 0.7505, 0.5001, 0.3106], ["Si", 0.125, 0.125, 0.2723], ["Si", 0.375, 0.375, 0.2723], ["Si", 0.125, 0.625, 0.2723], ["Si", 0.375, 0.875, 0.2723], ["Si", 0.625, 0.125, 0.2723], ["Si", 0.875, 0.375, 0.2723], ["Si", 0.625, 0.625, 0.2723], ["Si", 0.875, 0.875, 0.2723], ["Si", 0.0, 0.0, 0.2334], ["Si", 0.25, 0.25, 0.2334], ["Si", 0.0, 0.5, 0.2334], ["Si", 0.25, 0.75, 0.2334], ["Si", 0.5, 0.0, 0.2334], ["Si", 0.75, 0.25, 0.2334], ["Si", 0.5, 0.5, 0.2334], ["Si", 0.75, 0.75, 0.2334], ["Si", 0.125, 0.375, 0.1945], ["Si", 0.375, 0.125, 0.1945], ["Si", 0.125, 0.875, 0.1945], ["Si", 0.375, 0.625, 0.1945], ["Si", 0.625, 0.375, 0.1945], ["Si", 0.875, 0.125, 0.1945], ["Si", 0.625, 0.875, 0.1945], ["Si", 0.875, 0.625, 0.1945], ["Si", 0.0, 0.25, 0.1556], ["Si", 0.25, 0.0, 0.1556], ["Si", 0.0, 0.75, 0.1556], ["Si", 0.25, 0.5, 0.1556], ["Si", 0.5, 0.25, 0.1556], ["Si", 0.75, 0.0, 0.1556], ["Si", 0.5, 0.75, 0.1556], ["Si", 0.75, 0.5, 0.1556], ["Si", 0.125, 0.125, 0.1167], ["Si", 0.375, 0.375, 0.1167], ["Si", 0.125, 0.625, 0.1167], ["Si", 0.375, 0.875, 0.1167], ["Si", 0.625, 0.125, 0.1167], ["Si", 0.875, 0.375, 0.1167], ["Si", 0.625, 0.625, 0.1167], ["Si", 0.875, 0.875, 0.1167], ["Si", 0.0087, 0.998, 0.0777], ["Si", 0.2516, 0.2468, 0.077], ["Si", 0.0006, 0.5065, 0.0737], ["Si", 0.2471, 0.7489, 0.0753], ["Si", 0.4989, 0.9984, 0.0787], ["Si", 0.7505, 0.2486, 0.079], ["Si", 0.5003, 0.4999, 0.0772], ["Si", 0.7487, 0.747, 0.0781], ["Si", 0.1367, 0.373, 0.0361], ["Si", 0.3708, 0.1155, 0.038], ["Si", 0.1161, 0.8729, 0.0332], ["Si", 0.3928, 0.6379, 0.0372], ["Si", 0.618, 0.3633, 0.0395], ["Si", 0.8876, 0.1304, 0.0421], ["Si", 0.6216, 0.87, 0.0415], ["Si", 0.8613, 0.6331, 0.0328], ["Si", 0.9748, 0.2808, 0.0012], ["Si", 0.2727, 0.9763, 0.9962], ["Si", 0.9388, 0.7984, 0.9909], ["Si", 0.2668, 0.5104, 0.0011], ["Si", 0.5287, 0.1994, 0.0012], ["Si", 0.7566, 0.0007, 0.0103], ["Si", 0.4971, 0.7832, 0.9899], ["Si", 0.7501, 0.4736, 0.9999], ["Si", 0.5328, 0.5188, 0.5835], ["O", 0.5597, 0.2487, 0.6311], ["Zn", 0.7145, 0.4149, 0.9072], ["Zn", 0.3891, 0.7362, 0.6108], ["O", 0.7798, 0.5292, 0.7849], ["N", 0.4172, 0.6079, 0.8803], ["Zn", 0.5644, 0.9343, 0.596], ["O", 0.0033, 0.2383, 0.9559], ["Si", 0.0939, 0.0636, 0.4583], ["Zn", 0.7843, 0.3625, 0.532], ["Zn", 0.2274, 0.3722, 0.9277], ["Si", 0.1095, 0.6339, 0.9455], ["Zn", 0.1741, 0.7655, 0.6479], ["Zn", 0.1085, 0.9022, 0.9374], ["Si", 0.3329, 0.0932, 0.7291], ["N", 0.1072, 0.1437, 0.4138], ["N", 0.6643, 0.5903, 0.873], ["Si", 0.6365, 0.7341, 0.7154], ["Si", 0.6075, 0.1997, 0.7349], ["Zn", 0.1262, 0.154, 0.8799], ["N", 0.8013, 0.6006, 0.6332], ["N", 0.9758, 0.9766, 0.4365], ["Zn", 0.2037, 0.2415, 0.6645], ["N", 0.6534, 0.1029, 0.9909], ["O", 0.2338, 0.7449, 0.4369], ["O", 0.9763, 0.7768, 0.4788], ["O", 0.7023, 0.8169, 0.602], ["O", 0.0862, 0.8768, 0.8821], ["Si", 0.6404, 0.1381, 0.9436], ["Zn", 0.6237, 0.4772, 0.7667], ["N", 0.5067, 0.2214, 0.9508], ["O", 0.6503, 0.7327, 0.5271], ["Si", 0.696, 0.2259, 0.6495], ["Si", 0.621, 0.1279, 0.5351], ["O", 0.2581, 0.5052, 0.8235], ["Zn", 0.653, 0.6438, 0.9314], ["O", 0.2285, 0.0121, 0.466], ["O", 0.9628, 0.1332, 0.8906], ["Zn", 0.0294, 0.5079, 0.5243], ["N", 0.329, 0.1628, 0.6337], ["N", 0.7459, 0.2088, 0.5488], ["Si", 0.2608, 0.6436, 0.8032], ["O", 0.8106, 0.7924, 0.4212], ["Zn", 0.7752, 0.6119, 0.5378], ["O", 0.3375, 0.852, 0.8703], ["Si", 0.2047, 0.3662, 0.8377], ["Zn", 0.5133, 0.403, 0.948], ["Zn", 0.2947, 0.8628, 0.478], ["Zn", 0.4925, 0.5366, 0.67], ["Si", 0.7024, 0.7345, 0.8607], ["O", 0.1739, 0.7537, 0.8243], ["O", 0.122, 0.6574, 0.5178], ["O", 0.7569, 0.7354, 0.7427], ["Si", 0.7834, 0.4604, 0.6122], ["Zn", 0.5791, 0.1317, 0.8112], ["Zn", 0.4218, 0.3487, 0.7937], ["O", 0.4562, 0.8075, 0.4939], ["O", 0.7126, 0.2085, 0.4252], ["Zn", 0.947, 0.6257, 0.6564], ["O", 0.2052, 0.0215, 0.838], ["Zn", 0.2707, 0.5035, 0.5744], ["Zn", 0.0805, 0.6556, 0.733], ["Zn", 0.9643, 0.5148, 0.8098], ["O", 0.6266, 0.8022, 0.9591], ["O", 0.5486, 0.8511, 0.7279], ["O", 0.5653, 0.813, 0.857], ["N", 0.2726, 0.2615, 0.8069], ["O", 0.4885, 0.1742, 0.5475], ["O", 0.1434, 0.5924, 0.988], ["O", 0.7527, 0.3652, 0.6476], ["Si", 0.9947, 0.4704, 0.8814], ["Si", 0.3092, 0.1099, 0.815], ["Zn", 0.5956, 0.9998, 0.6898], ["N", 0.0516, 0.3978, 0.8418], ["Zn", 0.099, 0.6543, 0.4563], ["N", 0.6433, 0.0101, 0.9166], ["Si", 0.0291, 0.7782, 0.5252], ["O", 0.2766, 0.8914, 0.6305], ["Zn", 0.4534, 0.8014, 0.7678], ["Si", 0.5929, 0.1534, 0.4454], ["Si", 0.3621, 0.6119, 0.9269], ["N", 0.6823, 0.4799, 0.5747], ["O", 0.5523, 0.0207, 0.4268], ["Zn", 0.9459, 0.7585, 0.8923], ["O", 0.3109, 0.0397, 0.7724], ["O", 0.872, 0.3858, 0.9924], ["O", 0.208, 0.0239, 0.9564], ["O", 0.0361, 0.1177, 0.4995], ["O", 0.9408, 0.5977, 0.8653], ["O", 0.4635, 0.4818, 0.4294], ["N", 0.0045, 0.1837, 0.5758], ["O", 0.3048, 0.9977, 0.6945], ["Si", 0.9078, 0.2314, 0.9197], ["O", 0.8696, 0.375, 0.4022], ["Si", 0.0434, 0.3294, 0.5911], ["O", 0.6285, 0.6349, 0.403], ["O", 0.9112, 0.4059, 0.5933], ["O", 0.9084, 0.7343, 0.5498], ["O", 0.6817, 0.149, 0.7722], ["O", 0.4498, 0.8234, 0.5683], ["N", 0.5439, 0.3777, 0.8883], ["N", 0.5344, 0.3362, 0.7472], ["Si", 0.5358, 0.5062, 0.862], ["O", 0.6215, 0.1066, 0.4881], ["O", 0.4828, 0.1073, 0.7284], ["O", 0.2727, 0.3289, 0.4251], ["O", 0.7685, 0.7516, 0.8183], ["O", 0.2624, 0.2205, 0.7186], ["Si", 0.881, 0.8674, 0.4549], ["N", 0.4029, 0.7109, 0.8082], ["O", 0.2467, 0.6296, 0.6128], ["N", 0.8346, 0.9157, 0.9728], ["O", 0.4648, 0.5974, 0.5476], ["N", 0.3673, 0.4056, 0.6632], ["O", 0.4945, 0.9727, 0.6453], ["O", 0.8941, 0.3734, 0.9002], ["O", 0.107, 0.3504, 0.6337], ["Zn", 0.399, 0.3467, 0.713], ["O", 0.4565, 0.6858, 0.9529], ["Zn", 0.4153, 0.3193, 0.5351], ["O", 0.9646, 0.6621, 0.7758], ["Si", 0.0257, 0.047, 0.5414], ["O", 0.0781, 0.506, 0.9201], ["O", 0.522, 0.4747, 0.816], ["N", 0.4458, 0.1021, 0.8421], ["Zn", 0.7773, 0.8649, 0.5477], ["Si", 0.4186, 0.2954, 0.6267], ["Zn", 0.5256, 0.9891, 0.8779], ["O", 0.7787, 0.9083, 0.4855], ["N", 0.6822, 0.163, 0.6936], ["O", 0.8665, 0.4896, 0.5101], ["O", 0.7632, 0.2192, 0.93], ["O", 0.6356, 0.9872, 0.5496], ["N", 0.0086, 0.7507, 0.9475], ["Zn", 0.4262, 0.2471, 0.8864], ["Si", 0.726, 0.8889, 0.9351], ["N", 0.6741, 0.4925, 0.9576], ["N", 0.243, 0.2885, 0.8813], ["O", 0.3891, 0.888, 0.9833], ["N", 0.0955, 0.91, 0.5379], ["O", 0.0357, 0.5248, 0.4298], ["Si", 0.3481, 0.0128, 0.6482], ["O", 0.2287, 0.6306, 0.7589], ["O", 0.3578, 0.399, 0.4929], ["Si", 0.4302, 0.7421, 0.8547], ["O", 0.8852, 0.0086, 0.56], ["Si", 0.8148, 0.6738, 0.7809], ["O", 0.2313, 0.6864, 0.9238], ["Si", 0.1978, 0.8716, 0.8525], ["Si", 0.8475, 0.1435, 0.579], ["Zn", 0.6056, 0.907, 0.4816], ["O", 0.6756, 0.773, 0.6728], ["Si", 0.5037, 0.7398, 0.5336], ["O", 0.5661, 0.6027, 0.7182], ["Si", 0.6835, 0.7041, 0.6304], ["N", 0.5414, 0.6234, 0.6235], ["N", 0.3363, 0.4776, 0.9544], ["Zn", 0.2092, 0.5074, 0.6545], ["N", 0.4203, 0.4017, 0.5876], ["O", 0.386, 0.8755, 0.4018], ["Si", 0.3921, 0.3678, 0.4496], ["N", 0.0979, 0.6414, 0.6787], ["N", 0.7769, 0.8019, 0.8976], ["O", 0.1258, 0.4099, 0.5602], ["O", 0.7837, 0.138, 0.622], ["O", 0.484, 0.2499, 0.4465]]}, "definitions": "The barrier for holes is the channel's valence edge less the insulator's, and that for electrons is the insulator's conduction edge less the channel's. By our own rule, the glass's valence edge passes over one filled level for every 20 anions, which in oxides usually puts it 0.2 to 0.7 eV under the highest, and with nitrogen can put it further. Its conduction edge passes over up to as many empty levels that are spread over fewer than ten atoms.", "notes_on_the_results": {"why_null": "Most of this design's stacks have no gap, so charge can cross their interfaces and pin the line-up. The mean barriers are left null, as are those of each stack with no gap."}, "run_times": ["r²SCAN and HSE06 on the channel's crystal in our DFT code (8 atoms): 26 s on 16 vCPUs (Intel Xeon).", "melt, quench and vibrations of the glass with PET-MAD, 6 runs (129 atoms): 1,399 to 3,951 s each on 4 vCPUs (AMD EPYC, Intel Xeon).", "r²SCAN relaxation of the glass in our DFT code, 6 runs (129 atoms): 136 to 1,018 s each on 16 vCPUs (Intel Xeon).", "levels of the glass in our DFT code, once with HSE06 and twice with dielectric-dependent PBE0, 6 runs (129 atoms): 317 to 816 s each on 16 vCPUs (AMD EPYC, Intel Xeon).", "melt and quench of the insulator on the channel with PET-MAD, 10 runs (254 atoms): 746 to 2,133 s each on 16 vCPUs (AMD EPYC, Intel Xeon).", "r²SCAN relaxation of the stack in our DFT code, 10 runs (254 atoms): 187 to 436 s each on 16 vCPUs (AMD EPYC, Intel Xeon)."]}